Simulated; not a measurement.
{"subject": "Segregation of Ni in place of Al to the coincidence interface of NiAl(110) with bcc Ta(110)", "series": ["Guests in place of Al at the coincidence interface of NiAl(110) with bcc Ta(110), in which the guest changes", "Ni in place of Al at the interfaces of NiAl (CsCl type), in which the other material or the faces that meet changes"], "method": "Plane-wave PAW r²SCAN, at a cutoff of 480 eV, with no spin–orbit coupling, zero-point energy or entropy. The periodic cell has 132 sites and one guest for every 0.70 nm² of the interface, 8.6 Å from its images. Its size is fixed, and its second interface, whose atoms are held, is 16.5 Å away across the NiAl. The learned potential PET-MAD proposed forms at the interface from 29 starts. r²SCAN relaxed 4 of those forms, mostly the likeliest to be lowest. The perfect crystal, in a cell of 128 sites, was searched likewise. The interface has more symmetry than the whole cell, so some of the forms that were relaxed may be near copies. Only the lowest of any that match is listed. A guest beside a vacancy wasn't tried, and a large one may lie lower there. Nor was it tried on the sites of the Ta or inside that, where it may lie lower. Relaxations ran to 0.015 eV/Å, looser than the program's default, on 6 k-points with a Gaussian smearing of 0.25 eV. Each energy is a single point on 34 k-points, at a smearing of 0.15 eV, with a search for lower electronic states, extrapolated to no smearing. In those the program solves a few k-points and interpolates to the rest, which isn't its default, and the search's trials take a coarser mesh. The other cells' meshes are about as dense. The other methods are such single points on r²SCAN's lowest structures, scaled to their own volume of NiAl: PBEsol (360 eV, lengths × 0.9993) and RPBE (360 eV, lengths × 1.0186). Neighbours are an element's atoms up to 1.25 times as far as its nearest. A segregation energy is a form's energy less that of the guest's lowest form in the perfect crystal, so a negative one means that the interface binds it. Whether the guest would dissolve or precipitate isn't tested.", "known_errors": "In our tests on 6 cases at interfaces, twice the area moved the lowest segregation energy by 0.04 eV on average (8% of the mean size, and at most 0.11 eV), and the change in the work of separation by 0.07 eV on average (8% of the mean size, and at most 0.18 eV). Harder searches on other potentials found a form over 0.05 eV lower, in the bulk or at the interface, in none of 20 random cases, and on the faces in 4 of 20. None of those tests had a compound wire or SiO2. ", "lab_check": "Too few measurements could be compared to pass or fail our segregation energies at interfaces. Against the only one, a loosely measured enthalpy at Al's interface with Al₂O₃, r²SCAN bound the guest too weakly, by 57% of the measured size.", "clean_interface": {"method": "r²SCAN", "surface_cells_of_wire_and_partner": [2, 3], "angle_between_their_shortest_lattice_vectors_deg": 0.0, "wire_strain_percent": 0, "partner_principal_strains_percent": [0.1, 0.1], "wire_thickness_A": 16.5, "partner_thickness_A": 9.3, "wire_atoms_in_a_full_layer": 12, "wire_atoms_added_at_the_interface": 12, "wires_outer_layers": [{"atoms": 12, "spacing_from_the_partners_first_layer_A": 2.31}], "pairs_across_the_interface": {"Al-Ta": {"shortest_A": 2.77, "within_3.49_A": {"pairs_per_nm2": 25.9, "mean_A": 2.9}}, "Ni-Ta": {"shortest_A": 2.67, "within_3.53_A": {"pairs_per_nm2": 25.9, "mean_A": 2.96}}}, "work_of_separation_J_m2": 3.84, "parted_face": "The faces keep the interface's own arrangement or number of atoms, so they aren't both perfect.", "work_of_adhesion_against_a_perfect_face_J_m2": 3.85, "work_of_parting_one_layer_within_the_wire_J_m2": 3.53, "found_by": "learned potentials' searches over translations and the number of the wire's formula units, with the lowest forms relaxed in r²SCAN. The orientation and termination were chosen, and the interface was kept sharp."}, "in_the_perfect_crystal": [{"form": "in place of Al", "r²SCAN": {"site_without_the_guest": {"neighbours": "8 Ni at a mean 2.48 Å and 6 Al at a mean 2.86 Å", "Voronoi_volume_A3": 11.7}, "guest_to_neighbours_A": {"Ni": [2.49, 2.49, 2.49, 2.49, 2.49, 2.49, 2.5, 2.5], "Al": [2.8, 2.8, 2.8, 2.8, 2.81, 2.81]}, "guest_Voronoi_volume_A3": 11.7, "largest_move_of_the_host_A": 0.06, "guest_Bader_charge_e": -0.22, "guest_Hirshfeld_moment_muB": 0.0}, "PBEsol": {"guest_Hirshfeld_moment_muB": 0.0}, "RPBE": {"guest_Hirshfeld_moment_muB": 0.0}}], "at_the_interface": [{"form": "in place of Al, 1.2 Å from the plane (the roomiest site)", "r²SCAN": {"site_without_the_guest": {"neighbours": "6 Ni at a mean 2.48 Å, 3 Ta at a mean 2.90 Å and 4 Al at a mean 2.85 Å", "Voronoi_volume_A3": 13.0}, "guest_to_neighbours_A": {"Ni": [2.46, 2.49, 2.53, 2.56, 2.59, 2.61], "Ta": [2.55, 2.78, 2.89], "Al": [2.8, 2.83, 2.89, 2.92]}, "guest_Voronoi_volume_A3": 13.0, "largest_move_of_the_host_A": 0.09, "guest_Bader_charge_e": -0.42, "guest_Hirshfeld_moment_muB": 0.0, "segregation_energy_eV": -0.33}, "PBEsol": {"guest_Hirshfeld_moment_muB": 0.0}, "RPBE": {"guest_Hirshfeld_moment_muB": 0.0}}, {"form": "in place of Al, 3.2 Å from the plane", "r²SCAN": {"site_without_the_guest": {"neighbours": "8 Ni at a mean 2.49 Å and 6 Al at a mean 2.85 Å", "Voronoi_volume_A3": 11.9}, "guest_to_neighbours_A": {"Ni": [2.49, 2.49, 2.51, 2.51, 2.52, 2.52, 2.52, 2.52], "Al": [2.76, 2.77, 2.8, 2.8, 2.81, 2.82]}, "guest_Voronoi_volume_A3": 11.8, "largest_move_of_the_host_A": 0.07, "guest_Bader_charge_e": -0.24, "guest_Hirshfeld_moment_muB": 0.0, "segregation_energy_eV": -0.08}}, {"form": "in place of Al, 3.2 Å from the plane (the tightest site)", "r²SCAN": {"site_without_the_guest": {"neighbours": "8 Ni at a mean 2.48 Å and 6 Al at a mean 2.87 Å", "Voronoi_volume_A3": 11.7}, "guest_to_neighbours_A": {"Ni": [2.48, 2.48, 2.5, 2.5, 2.5, 2.5, 2.5, 2.5], "Al": [2.79, 2.8, 2.8, 2.8, 2.83, 2.84]}, "guest_Voronoi_volume_A3": 11.7, "largest_move_of_the_host_A": 0.07, "guest_Bader_charge_e": -0.22, "guest_Hirshfeld_moment_muB": 0.0, "segregation_energy_eV": 0.06}}], "lowest_form": {"segregation_energy_eV": {"r²SCAN": -0.33, "PBEsol": -0.32, "RPBE": -0.28}, "agreement": "The methods agree on the sign. In r²SCAN, PBEsol and RPBE the interface binds the guest. They span 0.05 eV, or 15% of the largest."}, "cohesion": {"method": "The cell is parted between its two materials by 13 Å of vacuum, with a dipole correction, and relaxed. The change in the work of separation is the guest's energy on the faces less that in its lowest form at the interface (Rice and Wang's measure), so a positive one strengthens it and a negative one embrittles it. This is ideal brittle parting, with no plasticity, and it matters only as far as the guest gathers there. r²SCAN relaxed 3 of the potential's forms on the faces. The two materials stay joined at the cell's second interface.", "lab_check": "This sort missed its lab check, of the sign of a guest's effect on adhesion. With the guest in the lowest form that counted on either face, r²SCAN (in some cases r²SCAN+rVV10) had the right sign in 12 of 13 cases where it lowers a measured adhesion, and in 6 of 11 where it raises one (3 of 11 before we found values on oxides' faces unsound, and stopped counting them). With the guest kept on the wire's face those were 9 of 13 and 9 of 11. Most of the measurements are loose, and a bare face can be far more reactive than a real one.", "doubts": ["Some of these results are doubtful; see the notes after them."], "with_the_guest_on_the_face_of_the_wire": {"form": "in place of Al, 2.1 Å beneath the outermost plane of the face of NiAl", "r²SCAN": {"site_without_the_guest": {"neighbours": "8 Ni at a mean 2.46 Å and 6 Al at a mean 2.88 Å", "Voronoi_volume_A3": 11.5}, "guest_to_neighbours_A": {"Ni": [2.4, 2.4, 2.47, 2.47, 2.48, 2.48, 2.49, 2.49], "Al": [2.78, 2.78, 2.83, 2.83, 2.87, 2.87]}, "guest_Voronoi_volume_A3": 11.4, "largest_move_of_the_host_A": 0.09, "guest_Bader_charge_e": -0.18, "guest_Hirshfeld_moment_muB": 0.0, "change_in_work_function_eV": -0.01, "segregation_energy_eV": 0.03}, "PBEsol": {"guest_Hirshfeld_moment_muB": 0.0}, "RPBE": {"guest_Hirshfeld_moment_muB": 0.0}, "change_in_work_of_separation_eV_per_guest": {"r²SCAN": 0.35, "PBEsol": 0.36, "RPBE": 0.33}, "at_this_coverage": {"r²SCAN": {"J_m2": 0.08, "percent_of_the_clean_work": 2.1}}, "agreement": "The methods agree on the sign. In r²SCAN, PBEsol and RPBE it raises the work of separation of the interface. They span 0.03 eV, or 8% of the largest."}, "with_the_guest_on_the_face_of_the_other_material": {"form": "1.7 Å beyond the outermost plane of the face of Ta, with one Al site left empty on the other face", "r²SCAN": {"site_without_the_guest": {"neighbours": "6 Ni at a mean 2.51 Å and 4 Al at a mean 2.88 Å"}, "guest_to_neighbours_A": {"Ta": [2.43, 2.43, 2.8, 2.81]}, "largest_move_of_the_host_A": 0.11, "guest_Bader_charge_e": -0.68, "guest_Hirshfeld_moment_muB": 0.0, "change_in_work_function_eV": -0.26, "segregation_energy_eV": 1.21}, "PBEsol": {"guest_Hirshfeld_moment_muB": 0.0}, "RPBE": {"guest_Hirshfeld_moment_muB": 0.0}, "change_in_work_of_separation_eV_per_guest": {"r²SCAN": 1.54, "PBEsol": 1.71, "RPBE": 1.05}, "at_this_coverage": {"r²SCAN": {"J_m2": 0.35, "percent_of_the_clean_work": 9.2}}, "agreement": "The methods agree on the sign. In r²SCAN, PBEsol and RPBE it raises the work of this parting, which isn't the easiest. They span 0.66 eV, or 39% of the largest."}, "notes_on_the_results": {"doubts": ["The clean NiAl parts more easily within itself, so this isn't where the joint would break, and its own atoms may also gain by staying on the other face."]}}, "structure": {"about": "The lowest form at the interface, relaxed in r²SCAN, in Å, from the guest outwards. The interface is normal to z.", "cell": [[8.591, 0.0, 0.0], [2.864, 8.099, 0.0], [1.908, 0.719, 25.813]], "atoms": "Ni 0.00 0.00 0.00; Ni 1.39 -2.02 -0.14; Ni 1.41 2.05 -0.11; Ni -1.47 -2.05 -0.14; Ta -1.24 0.63 2.14; Ni -1.51 2.06 -0.10; Ni 1.39 0.01 -2.18; Ni -1.44 0.01 -2.18; Ta 1.59 0.67 2.18; Al -2.80 -0.03 -0.18; Al 2.82 -0.02 -0.18; Al -0.04 1.99 -2.10; Ta -0.04 -1.99 2.10; Al -0.04 -1.99 -2.14; Al -0.07 -4.02 -0.19; Ta 2.83 -1.98 2.11; Al 2.82 2.02 -2.16; Ta -2.90 -1.99 2.11; Al 2.83 -2.02 -2.18; Al -2.90 2.03 -2.17; Al -2.90 -2.02 -2.18; Al -0.03 0.00 -4.21; Ta 1.24 3.50 2.17; Ta -1.63 3.47 2.18; Ta 0.88 -0.65 4.50; Ni 4.26 2.03 -0.13; Ni -4.33 -2.00 -0.13; Ni 1.38 -4.06 -2.19; Ni -4.32 0.02 -2.16; Ni -1.48 -4.07 -2.19; Ni 1.39 2.03 -4.19; Ni 1.39 -2.02 -4.19; Ni -1.46 -2.02 -4.19; Al 2.78 -4.00 -0.18; Ni -1.45 2.03 -4.19; Ta 0.00 2.06 4.46; Ta -1.98 -0.66 4.51; Al -2.95 -4.01 -0.17; Ta 4.46 0.65 2.16; Al 2.83 0.00 -4.19; Al -2.89 0.00 -4.19; Ta -0.94 -3.32 4.50; Ta -2.86 2.05 4.45; Ta 2.86 2.05 4.46; Ta 4.11 3.48 2.17; Al -0.04 -4.05 -4.21; Ta 3.75 -0.65 4.51; Ta 1.92 -3.32 4.50; Ni 4.26 2.02 -4.20; Ni -4.33 -4.08 -2.20; Ni -4.33 -2.02 -4.20; Ni 1.40 0.00 -6.24; Ni -1.46 0.00 -6.23; Al -2.90 -4.05 -4.21; Al -0.03 2.02 -6.23; Al -0.03 -2.03 -6.23; Ta -3.81 -3.32 4.51; Ta -0.99 0.71 6.82; Ta -0.06 -2.01 6.79; Ta 1.87 0.71 6.83; Al 2.83 2.02 -6.22; Al 2.83 -2.03 -6.22; Al -2.89 2.02 -6.22; Al -2.89 -2.02 -6.23; Ni 1.40 -4.06 -6.23; Ni -1.46 -4.05 -6.23; Ni -4.33 0.00 -6.23; Ta 2.81 -2.01 6.79; Ta 0.98 3.42 6.78; Ta -2.92 -2.01 6.79; Ta -1.89 3.41 6.78; Al -5.76 -4.05 -4.21; Al -0.03 0.00 -8.26; Ta 4.73 0.71 6.83; Ta 3.84 3.42 6.78; Ni -4.33 -4.05 -6.23; Ni 1.40 2.02 -8.25; Ni 1.40 -2.03 -8.26; Ni -1.46 2.02 -8.25; Ni -1.46 -2.03 -8.26; Al 2.83 -0.01 -8.26; Al -2.89 0.00 -8.26; Ta 0.60 -0.71 9.13; Al -0.03 -4.05 -8.26; Ta 0.29 2.12 9.13; Ta -2.27 -0.71 9.13; Ni 4.26 2.02 -8.25; Ni -4.33 -2.03 -8.26; Al -2.89 -4.05 -8.26; Ta -2.57 2.12 9.13; Ta 3.46 -0.71 9.13; Ta -0.98 -3.35 9.20; Ta 3.16 2.12 9.13; Ta 1.88 -3.35 9.20; Ni 1.40 -0.01 -10.29; Ni -1.46 -0.01 -10.29; Al -0.03 2.02 -10.29; Al -0.03 -2.03 -10.29; Ta -3.84 -3.35 9.20; Al -5.76 -4.05 -8.26; Al 2.83 2.02 -10.29; Al 2.84 -2.03 -10.29; Al -2.90 2.02 -10.28; Al -2.89 -2.03 -10.29; Ni 1.40 -4.06 -10.29; Ni -1.46 -4.06 -10.29; Ni -4.32 -0.01 -10.29; Ni 0.45 0.71 11.42; Al -0.94 -1.35 11.48; Ni -2.41 0.71 11.42; Al 1.92 -1.35 11.48; Al -1.02 2.77 11.48; Ni -4.32 -4.06 -10.29; Ni 3.32 0.71 11.42; Ni 0.45 -3.34 11.45; Al 1.84 2.77 11.48; Ni -2.41 -3.34 11.45; Al -3.81 -1.35 11.48; Al -0.03 -0.01 -12.33; Ni 3.31 -3.34 11.45; Ni 1.39 2.00 -12.31; Ni 1.41 -2.01 -12.32; Ni -1.47 1.99 -12.31; Ni -1.45 -2.01 -12.32; Al 2.84 -0.01 -12.33; Al -2.89 -0.01 -12.33; Al 4.71 2.77 11.48; Al -0.03 -4.06 -12.31; Ni -4.31 -2.01 -12.31; Ni -4.33 2.00 -12.31; Al -2.89 -4.06 -12.31; Al -5.76 -4.06 -12.31"}, "run_times": ["relaxations with the learned potential PET-MAD, which propose the guest's sites, 3 runs (128 to 132 atoms): 34 to 217 s each on 16 vCPUs (AMD EPYC).", "r²SCAN relaxation, 6 runs (128 to 132 atoms): 86 to 1,031 s each on 8 vCPUs (AMD EPYC, Intel Xeon).", "r²SCAN single point, with a search for lower electronic states, in the DFT code, 5 runs (128 to 132 atoms): 30 to 75 s each on one H200.", "r²SCAN single point, with a search for lower electronic states, in the DFT code, 6 runs (128 to 132 atoms): 240 to 2,038 s each on 16 vCPUs (AMD EPYC, Intel Xeon).", "PBEsol stresses of the perfect crystal, for its lattice, in the DFT code (2 atoms): 5 s on 16 vCPUs (AMD EPYC).", "PBEsol single point, with a search for lower electronic states, in the DFT code, 7 runs (128 to 132 atoms): 21 to 29 s each on one H200.", "PBEsol single point, with a search for lower electronic states, in the DFT code (128 atoms): 56 s on 16 vCPUs (AMD EPYC).", "RPBE stresses of the perfect crystal, for its lattice, in the DFT code (2 atoms): 7 s on 16 vCPUs (AMD EPYC).", "RPBE single point, with a search for lower electronic states, in the DFT code, 7 runs (128 to 132 atoms): 22 to 34 s each on one H200.", "RPBE single point, with a search for lower electronic states, in the DFT code (128 atoms): 88 s on 16 vCPUs (AMD EPYC).", "r²SCAN relaxation, in which at least one calculation stopped for want of memory, 4 runs: 305 to 452 s each on 8 vCPUs (AMD EPYC, Intel Xeon).", "r²SCAN relaxation, 4 runs (132 atoms): 363 to 522 s each on 16 vCPUs (AMD EPYC).", "r²SCAN relaxation, 3 runs (132 atoms): 22 to 33 s each on one H200."]}